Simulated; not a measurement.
{"formula": "Mn4CuAlC2", "space_group": "P-6m2", "property": "magnetocrystalline anisotropy and orbital moments", "method": {"name": "r²SCAN with spin–orbit coupling, in the projected form, by second variation, summed by tetrahedra", "program": "dft", "known_error": "On 20 ferromagnetic metals in our tests, given their measured structures and orders, it had the measured easy direction for 16 and the anisotropy constant within a factor of two for 10, but another order can reverse its sign. r²SCAN has no unique form for spins that can tilt. On 60 random magnets with small cells, in the DFT code but with smearing, older PAW data and coarser k-meshes, the spin–orbit part in its multicollinear form, which we trust less, differed from the projected form's by a median of 21%, and had the other sign for 6. In the projected form, second variation came within 10% of self-consistent runs for 56 of the 58 of those that had both."}, "notes": ["The anisotropy is for 0 K, and includes the dipolar energy. We haven't tested the orbital moments against measurements.", "The remaining notes are on the crystal's structure and ground state.", "r²SCAN can give a metal moments that are too large, or that the real one lacks, and can choose the wrong order."], "values": {"anisotropy_constant_MJ_per_m3": 0.037, "anisotropy_energy_meV_per_magnetic_atom": 0.0052, "easy_axis": "c", "direction_is_clear_of_the_k_point_error": true, "orbital_moments_μB": {"spins along c": {"Mn1": 0.014, "Mn2": 0.014, "Cu": 0.013}, "spins along a": {"Mn1": 0.016, "Mn2": 0.01, "Cu": 0.014}}}, "structure": {"cell": {"a": 2.851, "c": 12.659}, "sites": [["Mn", "2g", 0, 0, 0.3336], ["Mn", "2h", "1/3", "2/3", 0.1609], ["Cu", "1a", 0, 0, 0], ["Al", "1d", "1/3", "2/3", 0.5], ["C", "2i", "2/3", "1/3", 0.2478]], "relaxed_in": "r²SCAN", "starting_structure": "a calculated one from the Open Quantum Materials Database"}, "ground_state": {"method": "r²SCAN", "program": "dft", "energy_above_hull_meV_per_atom": 58, "magnetic_order": "antiferromagnetic"}, "notes_on_the_results": {"notes": ["In the calculated order, spins are parallel out to 4.07 Å, and opposed in all of the Mn1–Mn1 pairs at 4.21 Å and in none of the Mn1–Mn2 pairs at 4.87 Å. An element's sites are numbered as they come in the structure. The real crystal's pattern can be another.", "Spin–orbit coupling is added to the collinear state by second variation. In r²SCAN the spin moments within atomic spheres are Mn1 ±2.34, Mn2 ±2.62, Cu ±0.13, C ±0.27 μB.", "The easy axis is c. Spins at right angles to it, along a, cost 0.0052 meV per magnetic atom more, so K = 0.0373 MJ/m³, to within about 0.0030 from the k-points and how they are summed.", "In meV per magnetic atom, the energy along a less that along c is made of +0.135 from spin–orbit coupling in second variation with smearing, +0.001 from removing the smearing and −0.131 from the dipolar fields between the atoms (without a sample's shape). Half the change in each element's spin–orbit energy is Mn +0.137, Cu −0.004, Al +0.001, C +0.001. That splits what two elements cause together equally between them, and would add up to the first part if second order were exact.", "Orbital moments are means over a site's atoms, projected on orthogonalised (Löwdin) atomic orbitals, in second variation, and positive where parallel to the atom's spin.", "The dipolar part is summed over the spin density of the run without spin–orbit coupling. It leaves out each atom's field on itself, taking an atom to be all the points that lie nearest to it. With touching spheres as the atoms, it would be −0.127 meV per magnetic atom, in place of −0.131.", "In its projected form, r²SCAN sees the spin density only along the direction that is being tested, so a tilt of the spins away from that direction has no exchange field.", "The finest k-mesh has 2,704 points. The directions' energies are summed on it by tetrahedra, which have no smearing but converge more slowly with the k-mesh. The density, the spin and orbital moments and the elements' shares have a Gaussian smearing of 0.1 eV. The PAW data and the cutoff, of 528 eV, are the defaults of the DFT code."]}, "run_times": {"this_property": ["r²SCAN single point (16 atoms, 338 k-points, spin-polarised): 46 s on 4 vCPUs (Intel Xeon).", "NumPy and SciPy, dipolar sum over the spin density: 9 s on 4 vCPUs (Intel Xeon).", "r²SCAN single point with force-theorem magnetic anisotropy, continued from the converged state, 2 runs (16 atoms, 338 k-points, spin-polarised): 2.1 min and 7.9 min (2,704-point k-mesh for the non-self-consistent bands) on 4 vCPUs (Intel Xeon).", "Together these used 44 vCPU-minutes."]}}